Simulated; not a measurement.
{"title": "Selective deposition: binding and first reactions of GeCl₄ [germanium tetrachloride] on dried amorphous SiO₂, with strained, exposed Si and 1.4 free OH per nm²", "notation": "A star marks what is bound to the surface.", "series": [{"series": "Selective deposition: GeCl₄ [germanium tetrachloride] on each surface", "what_changes": "the surface"}, {"series": "Selective deposition: each precursor on dried amorphous SiO₂, with strained, exposed Si and 1.4 free OH per nm²", "what_changes": "the precursor"}], "method": {"slab": "The slab was cut from a glass that the learned potential PET-MAD-S 1.6 quenched from the melt, and that r²SCAN+rVV10 relaxed to zero stress. Its lower part is held, and the cut bonds there are capped with H or OH. That potential chose which silanols to condense, and annealed the top, and r²SCAN+rVV10 then chose among several forms. For this record DFT relaxed all but the 34 held atoms of the slab's 95 (Si₂₉H₈O₅₈), in a periodic cell of 12.05 by 12.04 Å at 91° (1.45 nm²) that is 27.5 Å high.", "dft": "Plane-wave PAW DFT, with a cutoff of 540 eV (around which the plane waves fade out), the Γ point alone, Gaussian smearing of 0.01 eV and a dipole correction. Each gas is one molecule in a box, at the same cutoff. Structures were converged on r²SCAN+rVV10's own forces, to 0.03 eV/Å unless a doubt says otherwise, by our optimiser, in which a learned potential only chooses the next point. Each energy is then a single point with a search for lower electronic states, magnetic ones included. The values in HSE06-D3(BJ), optB88-vdW, rev-vdW-DF2 and ωB97M-V are such single points on r²SCAN+rVV10's structures, and not those methods' own minima or saddles.", "search_for_poses": "Poses of the whole molecule were proposed by the learned potential PET-MAD-S 1.6.0 and another learned potential, from 208 starts and by brief heating. DFT relaxed 6 of the lowest. The bound state is the lowest that stayed whole, of those and of the reactions' own starts, and a lower one may exist.", "search_for_reactions": "The sorts of reaction were chosen by rule, from the molecule's groups and the face's sites. Each was searched with the potential PET-MAD (PET-MAD-S 1.6, learned from r²SCAN without spin), with D3(BJ) added, from many docked starts at a few sites of each kind and from the lowest poses, by climbing from half-made bonds and by driving them. A second search with a learned potential proposed further paths. DFT followed the likeliest paths of the likeliest sorts, going by their tops and by how firmly their products are held. A product is its own path's, and a lower one may lie at another site. A saddle has a negative curvature in DFT, and was followed down on both sides. No barrier was searched for between the gas, the bound state and a path's own start. A lower path, or another reaction altogether, may exist.", "warnings": "The optimiser's points go through the program's interface for dynamics, which can warn of a trajectory's energy whenever the search jumps to an unrelated structure. A real change of electronic state at a given structure shows against its single point, and is then listed as a doubt.", "states": "All of these are r²SCAN+rVV10's, unless a key names another method. An atom's number is its place in the cell, and a bonded neighbour is any atom within about 1.3 times the sum of the covalent radii, which at a saddle can be a mere contact. Energies count from the surface before the step, with any arriving gas far away. An imaginary wavenumber is from DFT's curvature along a direction that the optimiser's model gave, so its size is a lower limit. A slab's gap and edges are those of the whole thin slab at its k-points, surface states and underside included, so they aren't the material's own. Where a molecule has no bound empty level, its LUMO is a state of its box. The dipole is the whole cell's, and is positive where its positive end is on top. Lists of vibrations hold the other atoms still, and so can give a smaller imaginary one. Positions are those of the molecule and the atoms that hold it, with the vacuum along +z."}, "known_errors": ["This method's transition states missed our check against measurements: r²SCAN+rVV10 put 18 of 19, mostly of small molecules on silicon and metals, lower against the gas than experiments do, and was off by 0.38 eV on average (76% of their mean size, or 3.7 decades in a rate at 250 °C), and rev-vdW-DF2 by 0.30 eV (59%). A second check judged r²SCAN+rVV10's mean errors by pass marks that we fixed beforehand. Its measurements are mostly of small molecules, and its desorptions mostly of weakly bound ones, near 200 K. The 55 free-energy barriers to desorption from metals were 22% off, mostly too high, which passes, but is no better than guessing one value for all (rev-vdW-DF2 was 30% off, mostly too low, and misses). Without Au and Ag r²SCAN+rVV10's error is 32%, which would miss. The 31 on bare oxides and graphite were 18% off, which passes (rev-vdW-DF2 was 29% off, and misses). The 20 prefactors of desorption were 1.5 decades off, mostly too high, which only just passes, but is no better than guessing one value for all. The 16 free-energy barriers to a first reaction on metals were 26% off, mostly too low, which misses (rev-vdW-DF2 was 26% off, mostly too low, and misses). The 14 free-energy barriers to a layer's decomposition on metals were 51% off, mostly too high, which misses, and is no better than guessing one value for all (rev-vdW-DF2 was 50% off, and misses). The worst was four times too high, in a perfect layer that left its fragments no free site, and 3 more layers gave no value. The 10 chances that a precursor reacts at a collision were 4.2 decades off, too high in 8, which misses, and is no better than guessing one value for all (rev-vdW-DF2 was 4.0 decades off, too high in 8, and misses). About half of those references are our estimates from the dose that saturates a face, whereas the calculation is for its best site. The 12 chances that H₂ or CH₄ reacts at a collision with a metal were 1.6 decades off, too high in 12, which passes (rev-vdW-DF2 was 1.0 decades off, too high in 10, and passes). The 43 full layers' densities were 27% off, which misses. On metals the outcome was right for 42 of 43 molecules that react on heating, and 18 of 27 that leave whole, which misses. Another 5 of its slowest cases hadn't ended. No rate was checked for a precursor of Mo, Ru or Hf, on a native oxide, or for any precursor on a layer.", "In r²SCAN+rVV10, 39 bound states moved by 0.02 eV on average (1% of the binding), and by 0.2 eV at most. The tops of 34 fastest reactions moved by 0.11 eV (11% of the barrier): four were lower by 0.1 to 0.5 eV, and three were higher, the worst by 0.8 and 1.2 eV. Once a slower reaction's top fell by 0.5 eV, which made it the fastest. Both searches share their potentials and their rules for sites, so they can miss the same path.", "Outside the rates, energies are electronic ones, extrapolated to no smearing, with no zero-point, thermal or entropy terms and no spin–orbit coupling. They hold for this slab and coverage, and the slab's size wasn't varied for this case.", "The face is one ideal slab, without steps, defects or impurities other than any that its description names, and it carries one such molecule in each cell.", "These are calculated steps on ideal slabs, and no forecast of whether or where a film grows, even where the methods agree. A rule that we built on such steps called 22 of 50 published cases of selective deposition rightly (44%), where always saying “no selectivity” gets 25.", "The dried SiO₂ slab isn't in its lowest form. The values here count from the slab as it was prepared, unless they say otherwise."], "doubts": ["This is one patch of 1.5 nm² of one glass, whose sites differ from each other and from other patches'. It has strained small rings, and hollows about 5 Å deep. Its two silanols are a vicinal pair, with no hydrogen bond. One top Si is strongly flattened, and may be unusually reactive."], "binding": {"value": {"quantity": "adsorption energy, which is negative where it binds. With its sign turned it's the barrier to desorption, if none lies in the way of adsorption", "eV": {"r²SCAN+rVV10": -0.57, "HSE06-D3(BJ)": -0.72, "optB88-vdW": -0.74, "rev-vdW-DF2": -0.49, "ωB97M-V": -0.63}, "agreement": "The slab's 5 methods with dispersion agree on the sign, and span 0.25 eV, or 44% of r²SCAN+rVV10's value."}, "relaxed_poses_above_the_lowest_in_r²SCAN+rVV10_eV": "0.00 (it reacted), 0.45, 0.46, 0.47, 0.48, 0.59. These are the relaxations' own energies, before any search for a lower magnetic state.", "held_by": "no bond or hydrogen bond, going by distances", "shortest_distances_Å": {"its Cl to the face's H": 2.69}, "states": {"the surface alone": {"bonded_neighbours_Å": {"Si74": "O63 1.63, O93 1.64, O78 1.64, O77 1.68", "H92": "O91 0.96"}, "bader_charges_e": {"Si74": 3.33, "H92": 0.61}, "gap_eV": {"r²SCAN+rVV10": 5.8, "HSE06-D3(BJ)": 6.91}, "band_edges_from_the_vacuum_eV": {"r²SCAN+rVV10": {"highest_filled": -8.0, "lowest_empty": -2.2}, "HSE06-D3(BJ)": {"highest_filled": -8.93, "lowest_empty": -2.02}}, "dipole_e_Å": -0.41}, "the free molecule": {"bonded_neighbours_Å": {"Ge96": "Cl100 2.11, Cl97 2.11, Cl99 2.11, Cl98 2.11", "Cl97": "Ge96 2.11", "Cl98": "Ge96 2.11"}, "bader_charges_e": {"Ge96": 1.98, "Cl97": -0.49, "Cl98": -0.49}, "homo_lumo_gap_eV": {"r²SCAN+rVV10": 5.29, "HSE06-D3(BJ)": 6.33}}, "the bound molecule": {"bonded_neighbours_Å": {"Si74": "O63 1.63, O93 1.64, O78 1.65, O77 1.69", "H92": "O91 0.96", "Ge96": "Cl100 2.11, Cl99 2.11, Cl98 2.12, Cl97 2.13", "Cl97": "Ge96 2.13", "Cl98": "Ge96 2.12"}, "bader_charges_e": {"Si74": 3.33, "H92": 0.61, "Ge96": 1.97, "Cl97": -0.49, "Cl98": -0.49, "sum over the atoms from the gas": 0.03}, "gap_eV": {"r²SCAN+rVV10": 4.42, "HSE06-D3(BJ)": 5.75}, "dipole_e_Å": -0.36}}, "vibrations": {"method": "r²SCAN+rVV10, harmonic, with imaginary wavenumbers written as negative", "moving_atoms": "Cl4Ge", "zero_point_energy_less_the_reactants_eV": 0.02, "wavenumbers_per_cm": [453, 442, 436, 384, 174, 169, 167, 136, 129, 67, 55, 38, 35, 25, 22]}, "positions_Å": "O63 7.23 2.96 13.19; Si74 7.55 2.65 14.76; O77 6.26 1.58 14.98; O78 8.83 1.74 15.26; O91 7.37 6.76 15.57; H92 6.42 6.72 15.43; O93 7.88 4.17 15.27; Ge96 3.86 4.40 16.16; Cl97 4.70 4.99 14.30; Cl98 5.38 3.71 17.46; Cl99 2.49 2.83 15.82; Cl100 2.98 6.10 17.05"}, "reactions": [{"sort": "scission of its Ge–Cl bond", "equation": "GeCl₄ → GeCl₃* + Cl*, opening one of the face's Si–O bonds (path 1 of 2)", "reacting_bonds": {"where_the_path's_search_began": "with the molecule's Ge brought to an O atom bonded to two Si, and its Cl to a Si atom bonded to four O, across the bond between those", "bonds_to_form": ["Ge96–O77", "Cl97–Si74"], "bonds_to_break": ["Ge96–Cl97", "O77–Si74"]}, "outcome": "One saddle was found on the path.", "clusters": "A value “on a cluster” is the slab's in ωB97M-V, plus the named method's less ωB97M-V's on H6Cl4GeO4Si2, which is cut from each structure around the reacting atoms, with H on its 6 cut bonds. A gas is its own cluster. Those runs are the DFT code's, all-electron and scalar-relativistic, with the functionals in x2c-TZVPPall with added diffuse functions, and with no counterpoise correction. CCSD(T) is on restricted Hartree–Fock orbitals, with a frozen core and frozen natural orbitals, in x2c-TZVPPall, and MP2 adds the step to x2c-QZVPPall with diffuse functions, without extrapolating. Whatever the cluster leaves out, such as most of a molecule's binding by dispersion, stays the hybrid's. As a test of the cut, the change from r²SCAN+rVV10 to ωB97M-V in the barrier differs by 0.01 eV between cluster and slab, or 1% of that value.", "values": [{"quantity": "barrier, from the bound molecule to the highest saddle", "eV": {"r²SCAN+rVV10": 0.61, "HSE06-D3(BJ)": 0.72, "optB88-vdW": 0.72, "rev-vdW-DF2": 0.62, "ωB97M-V": 0.7}, "agreement": "The slab's 5 methods with dispersion span 0.11 eV, or 18% of r²SCAN+rVV10's value."}, {"quantity": "energy of the highest saddle, from the reactants apart", "eV": {"r²SCAN+rVV10": 0.04, "CCSD(T) on a cluster": 0.22, "HSE06-D3(BJ)": 0.0, "optB88-vdW": -0.02, "rev-vdW-DF2": 0.13, "ωB97M-V": 0.08}, "agreement": "The slab's 5 methods with dispersion lie on both sides of zero, and span 0.15 eV, about a value near zero."}, {"quantity": "reaction energy with all the products on the surface, from the reactants apart", "eV": {"r²SCAN+rVV10": -1.28, "CCSD(T) on a cluster": -1.31, "HSE06-D3(BJ)": -1.37, "optB88-vdW": -1.22, "rev-vdW-DF2": -0.99, "ωB97M-V": -1.31}, "agreement": "The slab's 5 methods with dispersion agree on the sign, and span 0.38 eV, or 30% of r²SCAN+rVV10's value."}], "notes": ["In the potential, 1 of the 31 paths that were found reached the product with no saddle."], "states": [{"state": "the path's start", "is": "a minimum", "energy_eV": -0.53, "lengths_Å": {"Ge96–O77": 4.39, "Cl97–Si74": 4.25, "Ge96–Cl97": 2.11, "O77–Si74": 1.69}, "bonded_neighbours_Å": {"Si74": "O63 1.63, O93 1.64, O78 1.65, O77 1.69", "O77": "Si69 1.65, Si74 1.69", "Ge96": "Cl97 2.11, Cl100 2.11, Cl98 2.11, Cl99 2.14", "Cl97": "Ge96 2.11"}, "bader_charges_e": {"Si74": 3.33, "O77": -1.66, "Ge96": 1.97, "Cl97": -0.47, "sum over the atoms from the gas": 0.02}, "gap_eV": {"r²SCAN+rVV10": 4.59, "HSE06-D3(BJ)": 5.91}, "dipole_e_Å": -0.39}, {"state": "the saddle", "is": "a saddle", "energy_eV": 0.04, "lengths_Å": {"Ge96–O77": 2.34, "Cl97–Si74": 2.33, "Ge96–Cl97": 2.23, "O77–Si74": 1.85}, "angles_deg": {"Cl97–Ge96–O77": 72, "Si74–O77–Ge96": 111, "Ge96–Cl97–Si74": 99, "O77–Si74–Cl97": 78}, "imaginary_wavenumber_per_cm": 64, "bonded_neighbours_Å": {"Si74": "O63 1.65, O78 1.66, O93 1.68, O77 1.85, Cl97 2.33", "O77": "Si69 1.65, Si74 1.85, Ge96 2.34", "Ge96": "Cl99 2.12, Cl98 2.12, Cl100 2.15, Cl97 2.23, O77 2.34", "Cl97": "Ge96 2.23, Si74 2.33"}, "bader_charges_e": {"Si74": 3.29, "O77": -1.61, "Ge96": 2.0, "Cl97": -0.55, "sum over the atoms from the gas": 0.0}, "gap_eV": {"r²SCAN+rVV10": 3.89, "HSE06-D3(BJ)": 5.16}, "dipole_e_Å": -0.42}, {"state": "the path's end", "is": "a minimum", "energy_eV": -1.28, "lengths_Å": {"Ge96–O77": 1.76, "Cl97–Si74": 2.04, "Ge96–Cl97": 3.28, "O77–Si74": 3.2}, "bonded_neighbours_Å": {"Si74": "O93 1.62, O78 1.63, O63 1.65, Cl97 2.04", "O77": "Si69 1.63, Ge96 1.76", "Ge96": "O77 1.76, Cl100 2.11, Cl98 2.12, Cl99 2.13", "Cl97": "Si74 2.04"}, "bader_charges_e": {"Si74": 3.28, "O77": -1.47, "Ge96": 2.13, "Cl97": -0.78, "sum over the atoms from the gas": -0.14}, "gap_eV": {"r²SCAN+rVV10": 5.06, "HSE06-D3(BJ)": 6.16}, "dipole_e_Å": -0.55}], "vibrations_at_its_top": {"method": "r²SCAN+rVV10, harmonic, with imaginary wavenumbers written as negative", "moving_atoms": "Cl4GeO2Si", "zero_point_energy_less_the_reactants_eV": 0.0, "wavenumbers_per_cm": [949, 744, 658, 564, 535, 465, 459, 405, 391, 383, 371, 353, 305, 228, 178, 171, 149, 131, 83, 75, 57, 49, 12, -32]}, "positions_Å": {"the saddle": "O63 7.11 2.86 13.34; Si69 6.29 -0.08 14.27; Si74 7.60 2.62 14.90; O77 6.25 1.37 15.06; O78 8.81 1.58 15.36; O93 8.43 4.08 15.04; Ge96 5.01 1.73 17.01; Cl97 6.43 3.42 16.75; Cl98 5.95 -0.03 17.72; Cl99 3.36 1.70 15.69; Cl100 4.11 2.50 18.80", "the path's end": "O63 7.32 2.87 13.55; Si69 6.13 -0.21 14.22; Si74 8.17 2.97 14.96; O77 5.52 1.18 14.82; O78 8.96 1.62 15.42; O93 9.09 4.30 14.84; Ge96 4.27 1.62 15.97; Cl97 6.97 3.39 16.57; Cl98 4.94 1.20 17.93; Cl99 2.40 0.61 15.89; Cl100 3.79 3.64 15.56"}}, {"sort": "scission of its Ge–Cl bond", "equation": "GeCl₄ → GeCl₃* + Cl*, opening one of the face's Si–O bonds (path 2 of 2)", "reacting_bonds": {"where_the_path's_search_began": "with the molecule's Ge brought to an O atom bonded to two Si, and its Cl to a Si atom bonded to four O, across the bond between those", "bonds_to_form": ["Ge96–O78", "Cl99–Si71"], "bonds_to_break": ["Ge96–Cl99", "O78–Si71"]}, "outcome": "One saddle was found on the path.", "values": [{"quantity": "barrier, from the bound molecule to the highest saddle", "eV": {"r²SCAN+rVV10": 0.47, "HSE06-D3(BJ)": 0.61, "optB88-vdW": 0.59, "rev-vdW-DF2": 0.48, "ωB97M-V": 0.58}, "agreement": "The slab's 5 methods with dispersion span 0.14 eV, or 30% of r²SCAN+rVV10's value."}, {"quantity": "energy of the highest saddle, from the reactants apart", "eV": {"r²SCAN+rVV10": -0.1, "HSE06-D3(BJ)": -0.11, "optB88-vdW": -0.15, "rev-vdW-DF2": -0.01, "ωB97M-V": -0.05}, "agreement": "The slab's 5 methods with dispersion agree on the sign, and span 0.14 eV, or 140% of r²SCAN+rVV10's value."}, {"quantity": "reaction energy with all the products on the surface, from the reactants apart", "eV": {"r²SCAN+rVV10": -1.02, "HSE06-D3(BJ)": -1.09, "optB88-vdW": -1.05, "rev-vdW-DF2": -0.86, "ωB97M-V": -1.06}, "agreement": "The slab's 5 methods with dispersion agree on the sign, and span 0.23 eV, or 23% of r²SCAN+rVV10's value."}], "notes": ["Where two minima follow each other on the path, the saddle between them wasn't located. They can differ in conformation or in bonding.", "In the potential, 1 of the 31 paths that were found reached the product with no saddle."], "states": [{"state": "the saddle", "is": "a saddle", "energy_eV": -0.1, "lengths_Å": {"Ge96–O78": 2.25, "Cl99–Si71": 2.3, "Ge96–Cl99": 2.25, "O78–Si71": 1.84}, "angles_deg": {"Cl99–Ge96–O78": 73, "Si71–O78–Ge96": 112, "Ge96–Cl99–Si71": 96, "O78–Si71–Cl99": 79}, "imaginary_wavenumber_per_cm": 68, "bonded_neighbours_Å": {"Si71": "O65 1.66, O90 1.68, O66 1.69, O78 1.84, Cl99 2.30", "O78": "Si74 1.66, Si71 1.84, Ge96 2.25", "Ge96": "Cl98 2.11, Cl97 2.12, Cl100 2.16, Cl99 2.25, O78 2.25", "Cl99": "Ge96 2.25, Si71 2.30"}, "bader_charges_e": {"Si71": 3.3, "O78": -1.6, "Ge96": 2.01, "Cl99": -0.56, "sum over the atoms from the gas": -0.02}, "gap_eV": {"r²SCAN+rVV10": 3.74, "HSE06-D3(BJ)": 4.99}, "dipole_e_Å": -0.35}, {"state": "the path's end", "is": "a minimum", "energy_eV": -1.02, "lengths_Å": {"Ge96–O78": 1.76, "Cl99–Si71": 2.05, "Ge96–Cl99": 3.26, "O78–Si71": 2.89}, "bonded_neighbours_Å": {"Si71": "O66 1.63, O65 1.64, O90 1.66, Cl99 2.05", "O78": "Si74 1.64, Ge96 1.76", "Ge96": "O78 1.76, Cl100 2.11, Cl98 2.12, Cl97 2.13", "Cl99": "Si71 2.05"}, "bader_charges_e": {"Si71": 3.29, "O78": -1.46, "Ge96": 2.13, "Cl99": -0.78, "sum over the atoms from the gas": -0.15}, "gap_eV": {"r²SCAN+rVV10": 4.9, "HSE06-D3(BJ)": 5.99}, "dipole_e_Å": -0.42}]}, {"sort": "a reaction in which the face's Si–O bond parts", "equation": "GeCl₄ → GeCl₃* + Cl*", "reacting_bonds": {"where_the_path's_search_began": "as in a pose that reacted while it was relaxed", "bonds_to_form": ["Cl99–Si71", "Ge96–O78"], "bonds_to_break": ["Si71–O78"], "bonds_free_to_break_or_stay": ["Ge96–Cl99"]}, "outcome": "One saddle was found on the path.", "values": [{"quantity": "barrier, from the bound molecule to the highest saddle", "eV": {"r²SCAN+rVV10": 0.48, "HSE06-D3(BJ)": 0.62, "optB88-vdW": 0.61, "rev-vdW-DF2": 0.5, "ωB97M-V": 0.6}, "agreement": "The slab's 5 methods with dispersion span 0.14 eV, or 29% of r²SCAN+rVV10's value."}, {"quantity": "energy of the highest saddle, from the reactants apart", "eV": {"r²SCAN+rVV10": -0.09, "HSE06-D3(BJ)": -0.1, "optB88-vdW": -0.14, "rev-vdW-DF2": 0.01, "ωB97M-V": -0.03}, "agreement": "The slab's 5 methods with dispersion lie on both sides of zero, and span 0.15 eV, about a value near zero."}, {"quantity": "reaction energy with all the products on the surface, from the reactants apart", "eV": {"r²SCAN+rVV10": -1.0, "HSE06-D3(BJ)": -1.06, "optB88-vdW": -1.02, "rev-vdW-DF2": -0.83, "ωB97M-V": -1.04}, "agreement": "The slab's 5 methods with dispersion agree on the sign, and span 0.23 eV, or 23% of r²SCAN+rVV10's value."}], "notes": ["Where two minima follow each other on the path, the saddle between them wasn't located. They can differ in conformation or in bonding."], "states": [{"state": "the saddle", "is": "a saddle", "energy_eV": -0.09, "lengths_Å": {"Cl99–Si71": 2.3, "Ge96–O78": 2.24, "Si71–O78": 1.83, "Ge96–Cl99": 2.25}, "angles_deg": {"O78–Si71–Cl99": 79, "Ge96–Cl99–Si71": 96, "Si71–O78–Ge96": 112, "Cl99–Ge96–O78": 73}, "imaginary_wavenumber_per_cm": 67, "bonded_neighbours_Å": {"Si71": "O65 1.66, O90 1.68, O66 1.69, O78 1.83, Cl99 2.30", "O78": "Si74 1.67, Si71 1.83, Ge96 2.24", "Ge96": "Cl98 2.11, Cl97 2.12, Cl100 2.16, Cl99 2.25, O78 2.24", "Cl99": "Ge96 2.25, Si71 2.30"}, "bader_charges_e": {"Si71": 3.3, "O78": -1.6, "Ge96": 2.01, "Cl99": -0.57, "sum over the atoms from the gas": -0.02}, "gap_eV": {"r²SCAN+rVV10": 3.75, "HSE06-D3(BJ)": 4.99}, "dipole_e_Å": -0.38}, {"state": "the path's end", "is": "a minimum", "energy_eV": -1.0, "lengths_Å": {"Cl99–Si71": 2.05, "Ge96–O78": 1.76, "Si71–O78": 2.87, "Ge96–Cl99": 3.27}, "bonded_neighbours_Å": {"Si71": "O66 1.63, O65 1.64, O90 1.66, Cl99 2.05", "O78": "Si74 1.64, Ge96 1.76", "Ge96": "O78 1.76, Cl100 2.11, Cl98 2.11, Cl97 2.13", "Cl99": "Si71 2.05"}, "bader_charges_e": {"Si71": 3.29, "O78": -1.46, "Ge96": 2.13, "Cl99": -0.78, "sum over the atoms from the gas": -0.15}, "gap_eV": {"r²SCAN+rVV10": 4.94, "HSE06-D3(BJ)": 6.03}, "dipole_e_Å": -0.42}]}, {"sort": "exchange of its Cl with the face's O–H", "equation": "O–H* + GeCl₄ → O–GeCl₃* + HCl", "reacting_bonds": {"where_the_path's_search_began": "at an OH bonded to one Si, with that group's own hydrogen", "bonds_to_form": ["H92–Cl97", "Ge96–O91"], "bonds_to_break": ["O91–H92", "Ge96–Cl97"]}, "outcome": "One saddle was found on the path.", "clusters": "A value “on a cluster” is the slab's in ωB97M-V, plus the named method's less ωB97M-V's on H4Cl4GeOSi, which is cut from each structure around the reacting atoms, with H on its 3 cut bonds. A gas is its own cluster. Those runs are the DFT code's, all-electron and scalar-relativistic, with the functionals in x2c-TZVPPall with added diffuse functions, and with no counterpoise correction. CCSD(T) is on restricted Hartree–Fock orbitals, with a frozen core and frozen natural orbitals, in x2c-TZVPPall, and MP2 adds the step to x2c-QZVPPall with diffuse functions, without extrapolating. Whatever the cluster leaves out, such as most of a molecule's binding by dispersion, stays the hybrid's. As a test of the cut, the change from r²SCAN+rVV10 to ωB97M-V in the barrier differs by 0.01 eV between cluster and slab, or 1% of that value.", "values": [{"quantity": "barrier, from the bound molecule to the highest saddle", "eV": {"r²SCAN+rVV10": 1.1, "HSE06-D3(BJ)": 1.21, "optB88-vdW": 1.16, "rev-vdW-DF2": 1.08, "ωB97M-V": 1.27}, "agreement": "The slab's 5 methods with dispersion span 0.19 eV, or 17% of r²SCAN+rVV10's value."}, {"quantity": "energy of the highest saddle, from the reactants apart", "eV": {"r²SCAN+rVV10": 0.53, "CCSD(T) on a cluster": 0.71, "HSE06-D3(BJ)": 0.5, "optB88-vdW": 0.42, "rev-vdW-DF2": 0.6, "ωB97M-V": 0.65}, "agreement": "The slab's 5 methods with dispersion agree on the sign, and span 0.23 eV, or 43% of r²SCAN+rVV10's value."}, {"quantity": "reaction energy with all the products on the surface, from the reactants apart", "eV": {"r²SCAN+rVV10": -0.36, "CCSD(T) on a cluster": -0.47, "HSE06-D3(BJ)": -0.48, "optB88-vdW": -0.49, "rev-vdW-DF2": -0.26, "ωB97M-V": -0.4}, "agreement": "The slab's 5 methods with dispersion agree on the sign, and span 0.23 eV, or 64% of r²SCAN+rVV10's value."}, {"quantity": "reaction energy with the by-product in the gas, from the reactants apart", "eV": {"r²SCAN+rVV10": -0.08, "CCSD(T) on a cluster": -0.21, "HSE06-D3(BJ)": -0.17, "optB88-vdW": -0.17, "rev-vdW-DF2": 0.0, "ωB97M-V": -0.14}, "agreement": "The slab's 5 methods with dispersion span 0.17 eV, about a value near zero."}, {"quantity": "desorption energy of the by-product, which includes the surface's relaxation afterwards, with no barrier searched for", "eV": {"r²SCAN+rVV10": 0.27, "CCSD(T) on a cluster": 0.27, "HSE06-D3(BJ)": 0.31, "optB88-vdW": 0.33, "rev-vdW-DF2": 0.26, "ωB97M-V": 0.26}, "agreement": "The slab's 5 methods with dispersion agree on the sign, and span 0.07 eV, or 26% of r²SCAN+rVV10's value."}], "states": [{"state": "the saddle", "is": "a saddle", "energy_eV": 0.53, "lengths_Å": {"H92–Cl97": 1.61, "Ge96–O91": 1.88, "O91–H92": 1.14, "Ge96–Cl97": 2.65}, "angles_deg": {"O91–H92–Cl97": 143, "Ge96–Cl97–H92": 57, "H92–O91–Ge96": 92, "Cl97–Ge96–O91": 68}, "imaginary_wavenumber_per_cm": 340, "bonded_neighbours_Å": {"O91": "H92 1.14, Si72 1.68, Ge96 1.88", "H92": "O91 1.14, Cl97 1.61", "Ge96": "O91 1.88, Cl98 2.12, Cl99 2.12, Cl100 2.17, Cl97 2.65", "Cl97": "H92 1.61, Ge96 2.65"}, "bader_charges_e": {"O91": -1.41, "H92": 0.57, "Ge96": 2.07, "Cl97": -0.59}, "gap_eV": {"r²SCAN+rVV10": 3.83, "HSE06-D3(BJ)": 4.86}, "dipole_e_Å": -0.67}, {"state": "the path's end", "is": "a minimum", "energy_eV": -0.36, "lengths_Å": {"H92–Cl97": 1.29, "Ge96–O91": 1.75, "O91–H92": 1.95, "Ge96–Cl97": 4.34}, "bonded_neighbours_Å": {"O91": "Si72 1.64, Ge96 1.75", "H92": "Cl97 1.29", "Ge96": "O91 1.75, Cl98 2.11, Cl99 2.11, Cl100 2.12", "Cl97": "H92 1.29"}, "bader_charges_e": {"O91": -1.46, "H92": 0.35, "Ge96": 2.13, "Cl97": -0.36}, "gap_eV": {"r²SCAN+rVV10": 4.81, "HSE06-D3(BJ)": 5.94}, "dipole_e_Å": -0.4}, {"state": "the surface after the step", "is": "a minimum", "lengths_Å": {"Ge96–O91": 1.74}, "bonded_neighbours_Å": {"O91": "Si72 1.63, Ge96 1.74", "Ge96": "O91 1.74, Cl98 2.11, Cl99 2.12, Cl100 2.12"}, "bader_charges_e": {"O91": -1.45, "Ge96": 2.13}, "gap_eV": {"r²SCAN+rVV10": 4.98, "HSE06-D3(BJ)": 6.28}, "band_edges_from_the_vacuum_eV": {"r²SCAN+rVV10": {"highest_filled": -7.88, "lowest_empty": -2.91}, "HSE06-D3(BJ)": {"highest_filled": -8.81, "lowest_empty": -2.53}}, "dipole_e_Å": -0.32}]}], "rates": {"about": "Rates are by transition-state theory, from each named method's energies on r²SCAN+rVV10's structures, with a value for each temperature. The spread is the range of the methods' logarithms. rev-vdW-DF2 and optB88-vdW are close kin, so their agreement shows little. Gases are ideal, with their translation, rigid rotation, symmetry number and spin. Calculated vibrations are r²SCAN+rVV10's harmonic ones, of the whole molecule and of the surface's light atoms that it engages. A small imaginary one counts as real, and any under 50 cm⁻¹ is raised to that. Estimated vibrations come from a rule of ours, which turns a gas's rigid motions into soft vibrations and is fitted to calculated ones, so their prefactors are only typical ones. On 919 calculated states, most of them outside that fit, it misses the free energy's thermal part by 12% on average (about 13-fold in a rate at 280 °C), and by far more with bulky ligands, so it's shifted to match a like calculated state where there is one. Every site is taken to cover 0.2 nm², to match the calculated one, to ignore its neighbours and to trap each molecule that strikes it while it's empty. Desorption follows from that by detailed balance. “At once” marks a constant over kT/h, about 10¹³ s⁻¹, where this theory fails and no spread is given. A reaction's rate is how fast an unreacted site is converted for good, if that were its only reaction. A product can fall back until its by-product leaves, or until a further step uses it up, which is assumed to take a second. Only the time that a site spends unreacted is counted, so a rate can exceed that step's. The rate includes the wait for a molecule, so it can't exceed the collisions, and methods that all reach that limit may still differ on the barrier. Tunnelling, other conformers and a weakly bound molecule's free gliding are left out, so the spread isn't the whole error. These are single steps on an ideal face, and not rates of growth.", "celsius": [150, 250, 350, 450], "gas_pressure_Pa": 10, "log10_collisions_with_a_site_per_second": [4.2, 4.2, 4.2, 4.1], "the_whole_molecule": {"vibrations": "calculated", "entropy_of_adsorption_J_per_mol_K_at_250_C_and_1_bar": -153, "desorption": {"log10_prefactor_per_second_at_250_C": 16.0, "arrhenius_activation_energy_eV_at_250_C": {"r²SCAN+rVV10": 0.46, "rev-vdW-DF2": 0.37, "optB88-vdW": 0.63, "HSE06-D3(BJ)": 0.6, "ωB97M-V": 0.51}, "log10_rate_constant_per_second": {"r²SCAN+rVV10": [10.5, 11.6, 12.3, 12.7], "rev-vdW-DF2": [11.5, 12.4, 12.9, "at once"], "optB88-vdW": [8.5, 9.9, 10.9, 11.6], "HSE06-D3(BJ)": [8.8, 10.2, 11.1, 11.7], "ωB97M-V": [9.8, 11.0, 11.8, 12.3], "spread": [3.0, 2.5, 2.0, null]}}, "log10_share_of_sites_taken_if_it_did_not_react": {"r²SCAN+rVV10": [-6.3, -7.4, -8.1, -8.6], "rev-vdW-DF2": [-7.3, -8.2, -8.8, -9.2], "optB88-vdW": [-4.2, -5.7, -6.7, -7.4], "HSE06-D3(BJ)": [-4.5, -6.0, -6.9, -7.6], "ωB97M-V": [-5.6, -6.8, -7.7, -8.2], "spread": [3.1, 2.5, 2.1, 1.8]}}, "reactions": [{"equation": "GeCl₄ → GeCl₃* + Cl*, opening one of the face's Si–O bonds (path 1 of 2)", "note": "By r²SCAN+rVV10 at 350 °C its product mostly falls back, so its rate rests on the assumed further step, and would be higher if that is quicker.", "vibrations": "calculated", "over_its_transition_state_from_the_bound_molecule": {"log10_prefactor_per_second_at_250_C": 11.9, "arrhenius_activation_energy_eV_at_250_C": {"r²SCAN+rVV10": 0.6, "rev-vdW-DF2": 0.61, "optB88-vdW": 0.71, "HSE06-D3(BJ)": 0.71, "ωB97M-V": 0.69}, "log10_rate_constant_per_second": {"r²SCAN+rVV10": [4.7, 6.1, 7.0, 7.7], "rev-vdW-DF2": [4.6, 6.0, 7.0, 7.6], "optB88-vdW": [3.5, 5.1, 6.2, 6.9], "HSE06-D3(BJ)": [3.4, 5.0, 6.1, 6.9], "ωB97M-V": [3.6, 5.2, 6.3, 7.0], "spread": [1.3, 1.1, 0.9, 0.8]}}, "log10_reverse_rate_constant_per_second": {"r²SCAN+rVV10": [-2.9, 0.1, 2.1, 3.6], "rev-vdW-DF2": [-0.5, 2.1, 3.8, 5.0], "optB88-vdW": [-1.4, 1.3, 3.2, 4.5], "HSE06-D3(BJ)": [-3.5, -0.4, 1.7, 3.2], "ωB97M-V": [-3.7, -0.6, 1.6, 3.1], "spread": [3.2, 2.7, 2.2, 1.9]}, "log10_rate_of_first_reaching_its_product_per_site_per_second": {"r²SCAN+rVV10": [-1.5, -1.3, -1.1, -0.9], "rev-vdW-DF2": [-2.6, -2.2, -1.8, -1.6], "optB88-vdW": [-0.8, -0.7, -0.6, -0.5], "HSE06-D3(BJ)": [-1.1, -0.9, -0.8, -0.7], "ωB97M-V": [-2.0, -1.6, -1.4, -1.2], "spread": [1.8, 1.5, 1.2, 1.1]}, "log10_rate_per_site_per_second_if_it_were_the_only_reaction": {"r²SCAN+rVV10": [-1.5, -1.6, -3.2, -4.5], "rev-vdW-DF2": [-2.7, -4.2, -5.6, -6.6], "optB88-vdW": [-0.8, -2.0, -3.7, -5.0], "HSE06-D3(BJ)": [-1.1, -1.1, -2.5, -3.9], "ωB97M-V": [-2.0, -1.8, -3.0, -4.3], "spread": [1.9, 3.1, 3.1, 2.7]}}, {"equation": "GeCl₄ → GeCl₃* + Cl*, opening one of the face's Si–O bonds (path 2 of 2)", "note": "By r²SCAN+rVV10 at 150 °C its product mostly falls back, so its rate rests on the assumed further step, and would be higher if that is quicker.", "vibrations": "calculated and estimated", "over_its_transition_state_from_the_bound_molecule": {"log10_prefactor_per_second_at_250_C": 11.7, "log10_rate_constant_per_second": {"r²SCAN+rVV10": [6.2, 7.3, 8.0, 8.5], "rev-vdW-DF2": [6.1, 7.2, 7.9, 8.4], "optB88-vdW": [4.8, 6.1, 7.0, 7.6], "HSE06-D3(BJ)": [4.6, 5.9, 6.9, 7.5], "ωB97M-V": [4.9, 6.2, 7.1, 7.7], "spread": [1.6, 1.4, 1.1, 1.0]}}, "log10_rate_per_site_per_second_if_it_were_the_only_reaction": {"r²SCAN+rVV10": [-1.7, -3.9, -5.3, -6.3], "rev-vdW-DF2": [-3.7, -5.4, -6.6, -7.4], "optB88-vdW": [-1.4, -3.6, -5.1, -6.1], "HSE06-D3(BJ)": [-1.0, -3.2, -4.8, -5.9], "ωB97M-V": [-1.4, -3.5, -5.0, -6.0], "spread": [2.7, 2.2, 1.8, 1.5]}}, {"equation": "GeCl₄ → GeCl₃* + Cl*", "note": "By r²SCAN+rVV10 at 150 °C its product mostly falls back, so its rate rests on the assumed further step, and would be higher if that is quicker.", "vibrations": "calculated and estimated", "over_its_transition_state_from_the_bound_molecule": {"log10_prefactor_per_second_at_250_C": 11.7, "log10_rate_constant_per_second": {"r²SCAN+rVV10": [6.1, 7.1, 7.9, 8.4], "rev-vdW-DF2": [5.9, 7.0, 7.8, 8.3], "optB88-vdW": [4.6, 6.0, 6.9, 7.5], "HSE06-D3(BJ)": [4.4, 5.8, 6.8, 7.4], "ωB97M-V": [4.7, 6.1, 7.0, 7.6], "spread": [1.7, 1.3, 1.1, 1.0]}}, "log10_rate_per_site_per_second_if_it_were_the_only_reaction": {"r²SCAN+rVV10": [-2.1, -4.1, -5.5, -6.5], "rev-vdW-DF2": [-4.0, -5.7, -6.8, -7.6], "optB88-vdW": [-1.8, -3.9, -5.3, -6.3], "HSE06-D3(BJ)": [-1.3, -3.5, -5.0, -6.0], "ωB97M-V": [-1.7, -3.8, -5.2, -6.2], "spread": [2.7, 2.2, 1.8, 1.6]}}, {"equation": "O–H* + GeCl₄ → O–GeCl₃* + HCl", "vibrations": "calculated", "over_its_transition_state_from_the_bound_molecule": {"log10_prefactor_per_second_at_250_C": 11.6, "arrhenius_activation_energy_eV_at_250_C": {"r²SCAN+rVV10": 0.98, "rev-vdW-DF2": 0.96, "optB88-vdW": 1.04, "HSE06-D3(BJ)": 1.09, "ωB97M-V": 1.15}, "log10_rate_constant_per_second": {"r²SCAN+rVV10": [-0.1, 2.1, 3.6, 4.7], "rev-vdW-DF2": [0.1, 2.3, 3.8, 4.8], "optB88-vdW": [-0.8, 1.5, 3.1, 4.3], "HSE06-D3(BJ)": [-1.5, 1.0, 2.7, 3.9], "ωB97M-V": [-2.2, 0.4, 2.2, 3.5], "spread": [2.3, 1.9, 1.6, 1.3]}}, "log10_reverse_rate_constant_per_second": {"r²SCAN+rVV10": [1.2, 3.1, 4.4, 5.3], "rev-vdW-DF2": [1.6, 3.4, 4.7, 5.6], "optB88-vdW": [0.9, 2.8, 4.2, 5.2], "HSE06-D3(BJ)": [0.1, 2.2, 3.7, 4.7], "ωB97M-V": [-0.7, 1.5, 3.1, 4.2], "spread": [2.3, 1.9, 1.6, 1.4]}, "desorption_of_its_by_product": {"log10_prefactor_per_second_at_250_C": 14.4, "arrhenius_activation_energy_eV_at_250_C": {"r²SCAN+rVV10": 0.19, "rev-vdW-DF2": 0.17, "optB88-vdW": 0.24, "HSE06-D3(BJ)": 0.22, "ωB97M-V": 0.18}, "log10_rate_constant_per_second": {"r²SCAN+rVV10": [12.1, 12.6, 12.9, 13.0], "rev-vdW-DF2": [12.3, 12.7, 13.0, 13.2], "optB88-vdW": [11.5, 12.1, 12.4, 12.7], "HSE06-D3(BJ)": [11.7, 12.3, 12.6, 12.8], "ωB97M-V": [12.3, 12.7, 13.0, 13.1], "spread": [0.8, 0.6, 0.6, 0.5]}}, "log10_chance_that_a_colliding_molecule_reacts_before_it_leaves": {"r²SCAN+rVV10": [-10.6, -9.5, -8.6, -8.0], "rev-vdW-DF2": [-11.4, -10.1, -9.2, -8.5], "optB88-vdW": [-9.3, -8.4, -7.7, -7.2], "HSE06-D3(BJ)": [-10.2, -9.2, -8.4, -7.8], "ωB97M-V": [-12.0, -10.6, -9.6, -8.8], "spread": [2.7, 2.2, 1.9, 1.6]}, "log10_rate_per_site_per_second_if_it_were_the_only_reaction": {"r²SCAN+rVV10": [-6.4, -5.3, -4.5, -3.9], "rev-vdW-DF2": [-7.2, -5.9, -5.0, -4.4], "optB88-vdW": [-5.1, -4.2, -3.6, -3.1], "HSE06-D3(BJ)": [-6.0, -5.0, -4.2, -3.7], "ωB97M-V": [-7.8, -6.4, -5.4, -4.7], "spread": [2.7, 2.2, 1.8, 1.6]}}]}, "run_times": ["placing of the adsorbate's starts, by geometry alone: 3 s on 4 vCPUs (Intel Xeon).", "relaxations with a learned potential, and not DFT, 2 runs (100 atoms): 2 to 37 s each on one shared H100.", "anneals by molecular dynamics, and relaxations with a learned potential, and not DFT, 5 runs (98 to 100 atoms): 11 to 55 s each on one shared H100.", "search for poses with the learned potential PET-MAD-S 1.6.0 and D3 (100 atoms): 1,088 s on 16 vCPUs (AMD EPYC).", "r²SCAN+rVV10 relaxation, with the learned potential PET-MAD choosing the steps, 14 runs (95 to 100 atoms): 34 to 117 s each on 16 vCPUs (AMD EPYC, Intel Xeon).", "r²SCAN+rVV10 single point, with a search for lower electronic states, 23 runs (95 to 100 atoms): 41 to 245 s each on 16 vCPUs (AMD EPYC, Intel Xeon).", "r²SCAN+rVV10 relaxation of a molecule in the DFT code, with the learned potential PET-MAD choosing the steps, 2 runs (2 to 5 atoms): 39 to 48 s each on 8 vCPUs (Intel Xeon).", "r²SCAN+rVV10 single point of a molecule in the DFT code, with a search for lower electronic states, 2 runs (2 to 5 atoms): 33 to 39 s each on 8 vCPUs (Intel Xeon).", "search for the step's paths with the learned potential PET-MAD and D3(BJ), 2 runs (100 atoms): 1,930 to 4,783 s each on 16 vCPUs (AMD EPYC).", "first guesses at the step's saddles with the learned potential PET-MAD and D3(BJ), 2 runs (100 atoms): 295 to 456 s each on 16 vCPUs (AMD EPYC, Intel Xeon).", "searches for saddles and their ends with a learned potential, and not DFT, 6 runs (100 atoms): 24 to 236 s each on one shared H100.", "turning groups about their bonds, with no energies, 2 runs: 2 to 3 s each on 4 vCPUs (AMD EPYC).", "checks of the proposed structures with the learned potential PET-MAD and D3(BJ), 2 runs (100 atoms): 113 to 124 s each on 8 vCPUs (AMD EPYC).", "r²SCAN+rVV10 search for saddles and their ends in the DFT code, with the learned potential PET-MAD choosing the steps, 4 runs (100 atoms): 369 to 1,185 s each on 32 vCPUs (AMD EPYC, Intel Xeon).", "rev-vdW-DF2 single point of a molecule in the DFT code, with a search for lower electronic states, 2 runs (2 to 5 atoms): 26 to 48 s each on 8 vCPUs (Intel Xeon).", "optB88-vdW single point of a molecule in the DFT code, with a search for lower electronic states, 2 runs (2 to 5 atoms): 14 to 20 s each on 8 vCPUs (AMD EPYC).", "HSE06-D3(BJ) single point of a molecule in the DFT code, with a search for lower electronic states, 2 runs (2 to 5 atoms): 26 s each on 8 vCPUs (AMD EPYC, Intel Xeon).", "ωB97M-V single point of a molecule in the DFT code, with a search for lower electronic states, 2 runs (2 to 5 atoms): 95 to 297 s each on 8 vCPUs (Intel Xeon).", "rev-vdW-DF2 single point, with a search for lower electronic states, 2 runs (95 to 100 atoms): 39 to 122 s each on 16 vCPUs (AMD EPYC, Intel Xeon).", "optB88-vdW single point, with a search for lower electronic states, 2 runs (95 to 100 atoms): 43 to 91 s each on 16 vCPUs (Intel Xeon).", "HSE06-D3(BJ) single point, with a search for lower electronic states, 2 runs (95 to 100 atoms): 174 to 733 s each on 16 vCPUs (AMD EPYC, Intel Xeon).", "ωB97M-V single point, with a search for lower electronic states, 2 runs (95 to 100 atoms): 508 to 1,075 s each on 16 vCPUs (AMD EPYC, Intel Xeon).", "rev-vdW-DF2 single points on 3 structures in the DFT code, with a search for lower electronic states, 3 runs (100 atoms): 108 to 384 s each on 16 vCPUs (AMD EPYC, Intel Xeon).", "optB88-vdW single points on 3 structures in the DFT code, with a search for lower electronic states, 3 runs (100 atoms): 94 to 348 s each on 16 vCPUs (AMD EPYC, Intel Xeon).", "HSE06-D3(BJ) single points on 3 structures in the DFT code, with a search for lower electronic states, 3 runs (100 atoms): 410 to 818 s each on 16 vCPUs (AMD EPYC, Intel Xeon).", "ωB97M-V single points on 3 structures in the DFT code, with a search for lower electronic states, 3 runs (100 atoms): 2,052 to 3,489 s each on 16 vCPUs (AMD EPYC, Intel Xeon).", "rev-vdW-DF2 single points on 4 structures in the DFT code, with a search for lower electronic states (100 atoms): 166 s on 16 vCPUs (AMD EPYC).", "optB88-vdW single points on 4 structures in the DFT code, with a search for lower electronic states (100 atoms): 272 s on 16 vCPUs (Intel Xeon).", "HSE06-D3(BJ) single points on 4 structures in the DFT code, with a search for lower electronic states (100 atoms): 665 s on 16 vCPUs (AMD EPYC).", "ωB97M-V single points on 4 structures in the DFT code, with a search for lower electronic states (100 atoms): 2,209 s on 16 vCPUs (AMD EPYC).", "r²SCAN+rVV10 force constants by finite differences in the DFT code, 12 runs (95 to 100 atoms): 124 to 1,640 s each on 16 vCPUs (AMD EPYC, Intel Xeon).", "r²SCAN+rVV10 force constants by finite differences in the DFT code, 2 runs (2 to 5 atoms): 48 to 491 s each on 8 vCPUs (Intel Xeon).", "single points of a molecule or a capped cluster in HSE06-D3(BJ), ωB97M-V, r²SCAN+rVV10, in a triple-zeta basis, in the DFT code, 11 runs (2 to 17 atoms): 4 to 78 s each on 8 vCPUs (Intel Xeon).", "CCSD(T) of a molecule or a capped cluster in a triple-zeta basis, with MP2 in a quadruple-zeta one, in the DFT code, 6 runs (5 to 12 atoms): 15 to 100 s each on 16 vCPUs (AMD EPYC, Intel Xeon).", "CCSD(T) of a molecule or a capped cluster in a triple-zeta basis, with MP2 in a quadruple-zeta one, in the DFT code, 3 runs (17 atoms): 75 to 179 s each on 32 vCPUs (AMD EPYC, Intel Xeon).", "CCSD(T) of a molecule or a capped cluster in a triple-zeta basis, with MP2 in a quadruple-zeta one, in the DFT code, 2 runs (2 to 6 atoms): 5 to 7 s each on 8 vCPUs (Intel Xeon)."]}